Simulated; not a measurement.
{"formula": "MgNb3O8", "space_group": "Cm", "property": "magnetic ground state among collinear orders", "method": {"name": "r²SCAN", "program": "dft", "known_error": "On insulators without a U in our tests, it told rightly whether a magnet has a net moment or is an antiferromagnet in 124 of 135, missed measured ordered moments by 0.4 μB on average, and gave an order to 9 of 22 that really have none."}, "notes": ["The moments are spins alone, and a site's is that within a sphere whose radius is about 0.4 of its atom's shortest bond.", "A label such as Nb1 counts that element's sites, in the structure's order."], "caution": "Some of these results are doubtful; see the notes after them.", "structure": {"cell": {"a": 12.596, "b": 3.922, "c": 6.759, "beta": 106.8}, "sites": [["Mg", "2a", 0, 0, 0], ["Nb", "2a", 0.0941, 0, 0.5755], ["Nb", "2a", 0.301, 0, 0.016], ["Nb", "2a", 0.3999, 0, 0.6035], ["O", "2a", 0.061, 0, 0.3035], ["O", "2a", 0.1474, 0, 0.9292], ["O", "2a", 0.2541, 0, 0.6558], ["O", "2a", 0.3394, 0, 0.3123], ["O", "2a", 0.4478, 0, 0.9309], ["O", "2a", 0.5684, 0, 0.615], ["O", "2a", 0.8271, 0, 0.0105], ["O", "2a", 0.9385, 0, 0.6457]], "relaxed_in": "r²SCAN", "starting_structure": "a calculated one from the Alexandria database"}, "values": {"magnetic_order": "antiferromagnetic", "kind_of_order_is_decided_in_this_method": true, "net_moment_μB_per_formula_unit": 0.0, "site_moments_μB": {"Nb1": [0.06, -0.06], "Nb3": [0.17, -0.17]}, "list_of_orders": [{"order": "the ground state's order (spins opposed in all of the Nb3–Nb3 pairs at 3.92 Å and none at 6.76 Å)", "energy_meV_per_magnetic_atom": -18.9}, {"order": "spins opposed in all of the Nb3–Nb3 pairs at 3.92 Å and all at 6.76 Å", "energy_meV_per_magnetic_atom": -16.5}, {"order": "parallel spins (0.1 μB on Nb)", "energy_meV_per_magnetic_atom": 0}, {"order": "no moments", "energy_meV_per_magnetic_atom": 6.0}]}, "ground_state": {"method": "r²SCAN", "program": "dft", "energy_above_hull_meV_per_atom": 56}, "notes_on_the_results": {"notes": ["By their coarse meshes of k-points, the list's energies can be several meV off.", "Spins are opposed in all of the Nb3–Nb3 pairs at 3.92 Å. The spins form alternating (110) layers, 3.7 Å apart. The pairs that O bridges at over 140° are Nb–O–Nb at 3.92 Å (152°), all opposed.", "This is the lowest state found from 11 collinear starts. The list's distances and energies, per magnetic atom, are from rougher runs with fewer k-points, on the structure relaxed from parallel spins. With the two compared states relaxed and with the full k-points, this state lies 21 meV per magnetic atom below parallel spins. The atoms that count as magnetic here are 1/3 of the Nb.", "In r²SCAN, a gap as narrow as this crystal's is often half the real one, or less."]}}